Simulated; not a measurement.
{"formula": "Ge4As2Te7", "space_group": "R-3m", "property": "one free layer's structure and bands, and the energy to peel it off the crystal", "method": {"name": "r²SCAN+rVV10, with HSE06 for the gap that is marked so", "program": "dft", "known_error": "In our tests its exfoliation energies lay within the wide scatter of measurements for three crystals and 35% under the one measurement for a fourth, the gaps of 11 monolayers were on average a fifth narrower than tunnelling spectra give on a substrate (which itself narrows them), and the ionisation energies of three dichalcogenides were within 0.15 eV of the usual values on a substrate, so that with the narrow gaps their affinities came out 0.4 to 0.6 eV too large, while wide-gap BN's ionisation energy was 1.5 eV too small. Those tests were all without HSE06."}, "notes": ["The layer's other figures leave out spin–orbit coupling.", "The shortest contact between the crystal's layers is Te–Te.", "The layer was relaxed with about 14 Å of vacuum between its images, keeping its symmetry, and wasn't tested for distortions or unstable vibrations. Its cell is converged to about 0.3% by its stress, with any steps made between relaxations in fixed cells.", "The space group and the ground state are the bulk crystal's, as are the sizes of the errors in the later notes, though their warnings about the method hold for the layer too.", "The remaining notes are on the crystal's structure and ground state.", "With spin–orbit coupling a gap in r²SCAN+rVV10 is usually too narrow, so it needn't be nearer the real one than the gap without."], "caution": "Some of these results are doubtful; see the notes after them.", "values": {"exfoliation_energy_meV_per_Å2": 20.6, "exfoliation_energy_meV_per_atom": 23, "layer_band_gap_eV": 0.2, "layer_gap_is_direct": false, "layer_least_direct_gap_eV": 0.34, "layer_valence_top_at": "Γ", "layer_conduction_bottom_at": "a point 0.2 of the way from Γ to K", "layer_band_gap_hse06_eV": 0.38, "layer_band_gap_with_spin_orbit_eV": 0.06, "layer_ionisation_energy_eV": 4.45, "layer_electron_affinity_eV": 4.25, "layer_magnetic_order": "none", "layer_thickness_between_outermost_nuclei_Å": 20.63, "layer_strain_when_freed_percent": -0.2, "layer_spacing_in_the_crystal_Å": 23.69, "shortest_contact_between_layers_Å": 3.9}, "structure": {"free_layer": {"layer_group_in_its_standard_setting": "p-3m1", "cell": {"a": 4.131, "b": 4.131, "gamma": 120.0}, "columns": ["element", "x", "y", "height_Å"], "atoms": [["Ge", 0.0, 0.0, -5.255], ["Ge", 0.3333, 0.6667, -1.749], ["Ge", 0.6667, 0.3333, 1.749], ["Ge", 0.0, 0.0, 5.255], ["As", 0.6667, 0.3333, -8.806], ["As", 0.3333, 0.6667, 8.806], ["Te", 0.0, 0.0, -10.317], ["Te", 0.3333, 0.6667, -6.941], ["Te", 0.6667, 0.3333, -3.465], ["Te", 0.0, 0.0, 0.0], ["Te", 0.3333, 0.6667, 3.465], ["Te", 0.6667, 0.3333, 6.941], ["Te", 0.0, 0.0, 10.317]], "relaxed_in": "r²SCAN+rVV10"}, "bulk_crystal": {"cell": {"a": 4.141, "c": 71.065}, "sites": [["Ge", "6c", 0, 0, 0.0737], ["Ge", "6c", 0, 0, 0.3088], ["As", "6c", 0, 0, 0.4569], ["Te", "3a", 0, 0, 0], ["Te", "6c", 0, 0, 0.145], ["Te", "6c", 0, 0, 0.2358], ["Te", "6c", 0, 0, 0.3822]], "relaxed_in": "r²SCAN+rVV10", "starting_structure": "a calculated one from the Materials Project"}}, "ground_state": {"method": "r²SCAN+rVV10", "program": "dft", "energy_above_hull_meV_per_atom": 38, "magnetic_order": "none"}, "notes_on_the_results": {"notes": ["Where the edges lie is less sure than the gap, since other valleys may come close.", "In HSE06, by the DFT code, at the same positions and without spin–orbit coupling, the layer's gap is 0.38 eV, indirect by 0.18 eV. The crystal's gap in HSE06 is 0.32 eV.", "In the DFT code's r²SCAN+rVV10, the layer's gap is 0.06 eV with spin–orbit coupling and 0.20 eV without. The gaps alone don't show whether it has inverted the bands.", "The remaining notes are on the crystal's structure and ground state.", "In r²SCAN+rVV10, a gap as narrow as this crystal's is often half the real one, or less."]}, "run_times": {"this_property": ["r²SCAN+rVV10 single point, 7 runs (13 atoms): from 21 s (64 k-points, cell with vacuum) to 34 s (128 k-points) on 4 vCPUs (AMD EPYC), summing to 3.2 min.", "r²SCAN+rVV10 single point (13 atoms, 128 k-points): 35 s on 16 vCPUs (AMD EPYC).", "r²SCAN+rVV10 relaxation in a fixed cell, 3 runs (13 atoms, 64 k-points, cell with vacuum): from 18 s (4 steps) to 29 s (5 steps) on 16 vCPUs (AMD EPYC), summing to 67 s.", "r²SCAN+rVV10 single point with band energies, 4 runs (13 atoms, 64 k-points, cell with vacuum): from 12 s to 33 s (both of those: bands at 52 k-points) on 16 vCPUs (AMD EPYC), summing to 86 s.", "HSE06 single point with band energies, 4 runs (13 atoms, 49 k-points): from 2.3 min (bands at 3 k-points) to 6.4 min (bands at 6 k-points, cell with vacuum) on 16 vCPUs, summing to 16 min.", "r²SCAN+rVV10+SOC single point with band energies, 2 runs (13 atoms, 36 k-points, cell with vacuum): 2.3 min (bands at 9 k-points) and 6.0 min (with a search for the band edges) on 16 vCPUs.", "Together these used 7.5 vCPU-hours."]}}